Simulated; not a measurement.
{"formula": "YAsO3", "space_group": "R3m", "property": "orbital make-up of the electronic states", "method": {"name": "r²SCAN, with Löwdin's projections of the states", "program": "our DFT code", "known_error": "In our tests on 61 crystals, our DFT code and VASP agreed within 0.05 eV on a centre and 1 point on a share nine times in ten, but another choice of orbitals often changes a share by 10 to 60% of itself, and typically moves a centre by 0.1 eV, or by 0.3 for an early metal's d and 0.7 for a metal's p."}, "notes": ["Our DFT code projects the states on free atoms' orbitals, made orthogonal by Löwdin's method, and our own script averages over energy, so counts and shares are approximate.", "A shell's centre is the mean energy of the middle 80% of its filled states, over all its element's atoms, and its marks are the means around their 10% and 90% points. Its count includes its share of the bonds, so a formally empty shell has one too.", "What a shell has below the lowest energy that is counted, as in the 2s bands of N, O and F, is left out, so its count can be short.", "Energies are from the valence-band top, and states are counted down to −12 eV, or −17 for As 4s. A shell may have gaps between its marks, so its centre is a mean and needn't be a level. Weight in a distant band can pull a mark far out, and the centre too.", "The shares of the highest filled and the lowest empty state are means over any states that are degenerate with them. Those within 0.3 eV can differ, since a flatter band nearby can outweigh that state.", "The rest of the states lies in shells that aren't named, such as most elements' outer s, or in no orbital, as between the atoms. Most metals' empty p shells aren't projected on, so their neighbours' counts and shares take in part of that weight.", "The d shell of Y is wide enough to take in part of the neighbours' states, so its weight in the filled states can be too high.", "The remaining notes are on the crystal's structure and ground state.", "The gap in r²SCAN is typically 20 to 30% too narrow, by our tests."], "structure": {"cell": {"a": 6.092, "c": 8.114}, "sites": [["Y", "3a", 0, 0, 0], ["As", "3a", 0, 0, 0.3554], ["O", "9b", 0.1922, 0.8078, 0.8983]], "relaxed_in": "r²SCAN", "starting_structure": "a calculated one from the Alexandria database"}, "values": {"filled_shells": {"Y 4d": {"electrons_per_atom": 1.1, "centre_eV": -2.67, "lower_mark_eV": -5.1, "upper_mark_eV": -0.9}, "As 4s": {"electrons_per_atom": 1.3, "centre_eV": -6.28, "lower_mark_eV": -8.4, "upper_mark_eV": -0.1}, "As 4p": {"electrons_per_atom": 1.7, "centre_eV": -3.06, "lower_mark_eV": -4.2, "upper_mark_eV": -0.1}, "O 2p": {"electrons_per_atom": 4.9, "centre_eV": -2.17, "lower_mark_eV": -4.7, "upper_mark_eV": -0.4}}, "shares_within_0.3_eV_of_the_valence_band_top_percent": {"O 2p": 63, "As 4p": 18, "As 4s": 14, "Y 4d": 1, "the rest": 4}, "shares_within_0.3_eV_of_the_conduction_band_bottom_percent": {"As 4p": 43, "O 2p": 14, "Y 4d": 12, "the rest": 30}, "shares_of_the_highest_filled_state_percent": {"O 2p": 63, "As 4p": 19, "As 4s": 15, "the rest": 3}, "shares_of_the_lowest_empty_state_percent": {"As 4p": 43, "O 2p": 13, "Y 4d": 12, "the rest": 32}}, "ground_state": {"method": "r²SCAN", "program": "our DFT code", "energy_above_hull_meV_per_atom": 77, "magnetic_order": "none"}, "run_times": {"this_property": ["Our DFT code, r²SCAN single point with density of states (5 atoms, 6×6×6 k-mesh, 13×13×13 k-mesh for the density of states): 25 s on 4 vCPUs (AMD EPYC)."]}}